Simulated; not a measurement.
{"formula": "Mg4ZnSe5", "space_group": "R3m", "property": "Pockels effect", "method": {"name": "r²SCAN perturbation theory for χ⁽²⁾, the Raman tensors and the Born charges, and r²SCAN+rVV10 finite displacements for the vibrations at Γ, in a clamped cell at 0 K and at low optical frequency", "program": "The DFT code, with our own scripts for combining those by Veithen, Gonze and Ghosez's formula", "known_error": "In our tests on ten bulk crystals with gaps over 1.5 eV in r²SCAN, a main entry was typically 16% from the measured one and 0.6 to 1.3 times it, but three or four times off against films of AlN and GaN, and other entries were rougher."}, "notes": ["r is in Voigt's notation, with x along a and z along c. Symmetry gives the entries that aren't listed, and all change sign in the inverted crystal.", "Each largest value is over all polarisations of the light and directions of the field. The field's sense, which isn't given, is the one that makes r positive, and its parts' signs follow that.", "A field E changes the refractive index n by −n³rE/2.", "The remaining notes are on the crystal's structure and ground state.", "The gap in r²SCAN+rVV10 is typically 20 to 30% too narrow, by our tests."], "values": {"largest_r_pm_per_V": 1.1, "largest_n3r_pm_per_V": 11.1, "largest_n3r_over_the_permittivity_along_the_field_pm_per_V": 1.52, "of_the_largest_r": {"light_polarised": "at θ = 76° from z and φ = −30° from x", "field": "at θ = 66° from z and φ = −30° from x", "electrons_part_pm_per_V": 1.47, "ions_part_pm_per_V": -0.38, "clamped_permittivity_along_the_field": 7.28, "vibrations_that_give_most": [{"frequency_cm-1": 282, "part_pm_per_V": -0.24, "kinetic_energy": "77% on Mg and 23% on Se"}, {"frequency_cm-1": 289, "part_pm_per_V": -0.13, "kinetic_energy": "76% on Mg and 24% on Se"}, {"frequency_cm-1": 289, "part_pm_per_V": -0.07, "kinetic_energy": "79% on Mg and 19% on Se"}]}, "r_pm_per_V": {"r22": -0.89, "r33": 0.56, "r13": -0.51, "r51": -0.36}, "electrons_parts_pm_per_V": {"r22": -1.15, "r33": 1.06, "r13": -0.62, "r51": -0.64}, "ions_parts_pm_per_V": {"r22": 0.26, "r33": -0.5, "r13": 0.12, "r51": 0.29}, "refractive_indices_for_light_polarised": {"across c": 2.164, "along c": 2.132}}, "structure": {"cell": {"a": 4.146, "c": 50.966}, "sites": [["Mg", "3a", 0, 0, 0], ["Mg", "3a", 0, 0, 0.1979], ["Mg", "3a", 0, 0, 0.4011], ["Mg", "3a", 0, 0, 0.5989], ["Zn", "3a", 0, 0, 0.7994], ["Se", "3a", 0, 0, 0.1475], ["Se", "3a", 0, 0, 0.3508], ["Se", "3a", 0, 0, 0.5486], ["Se", "3a", 0, 0, 0.7514], ["Se", "3a", 0, 0, 0.9497]], "relaxed_in": "r²SCAN+rVV10", "starting_structure": "a calculated one from the Alexandria database"}, "ground_state": {"method": "r²SCAN+rVV10", "program": "dft", "energy_above_hull_meV_per_atom": 30, "magnetic_order": "none"}, "notes_on_the_results": {"notes": ["The electrons' response keeps r²SCAN's own gap, which is about 2.6 eV on its k-mesh, though a mesh can miss the band edges. The cell is clamped, as above its acoustic resonances, so the part that a piezoelectric strain adds is left out.", "The product n³r is largest for about the same light and field as r.", "The ratio of n³r to the clamped permittivity along the field is largest for about the same light and field as r."]}, "run_times": {"this_property": ["r²SCAN DFPT Raman tensors and χ⁽²⁾ with their ground state (10 atoms, 49 k-points, 392-point k-mesh for the density and further k-points of its own for the field's response): 4.6 min on 16 vCPUs (AMD EPYC).", "r²SCAN+rVV10 finite-difference Γ-point phonons with their ground state (10 atoms, 100 k-points): 72 s on 16 vCPUs (AMD EPYC).", "r²SCAN DFPT permittivity and Born charges with their ground state (10 atoms, 100 k-points, further k-points of its own for the field's response): 2.4 min on 4 vCPUs (Intel Xeon Platinum 8488C).", "Together these used 1.7 vCPU-hours."]}}